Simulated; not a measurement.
{"formula": "ZnV2O6", "space_group": "P-31m", "property": "relaxed structure and formation energy", "method": {"name": "r²SCAN", "program": "dft", "known_error": "On oxides and halides in our tests, it missed measured formation enthalpies by 0.07 eV per atom and volumes by 1% on average. Its competing phases and elements may have used any of our builds. Put on one zero, their energies agreed within 0.13 meV per atom in nine of ten, but about one magnetic run in fifty ended in another state."}, "notes": ["A learned potential took the relaxation's first steps, and DFT finished it. No distortion of lower symmetry was looked for, except any that an order of spins or orbitals brings, so the crystal may be unstable against one.", "The hull is built from a list of measured and predicted phases of these elements, in the same method. Most of those were relaxed by a learned potential and then loosely by DFT, which in a few left the potential's cell as it was.", "In our tests the cohesive energies of 22 transition metals missed by 0.4 eV per atom on average, and a compound carries its elements' errors in proportion.", "The formation energy is relative to hcp Zn, bcc V and O₂ molecules.", "The gap in r²SCAN is typically 20 to 30% too narrow, by our tests."], "values": {"formation_energy_eV_per_atom": -2.236, "energy_above_hull_meV_per_atom": 99, "cohesive_energy_eV_per_atom": 5.33, "band_gap_eV": 1.76, "gap_is_direct": false, "least_direct_gap_eV": 1.82, "density_g_per_cm3": 4.87, "volume_Å3_per_atom": 9.97, "magnetic_order": "none", "dimensions_of_bonding": 3, "is_polar": false, "nearest_neighbours_Å": {"V–O": 1.86, "Zn–O": 2.1}, "neighbours": {"Zn": "6 O at 2.10 Å [ZnO₆ octahedron]", "V": "6 O at 1.86 Å [VO₆ octahedron, angles 83 to 93°]", "O": "2 V at 1.86 Å (97° apart) and 1 Zn at 2.10 Å"}, "shortest_distances_of_other_pairs_Å": {"V–V": 2.79, "Zn–V": 3.56}, "lowest_mixture_of_other_formulas": [{"formula": "Zn2V2O7", "space_group": "C2/c", "share_of_atoms": 0.611, "formation_energy_eV_per_atom": -2.244, "structure_is_from": "the Materials Project"}, {"formula": "V2O5", "space_group": "P4/n", "share_of_atoms": 0.389, "formation_energy_eV_per_atom": -2.478, "structure_is_from": "our own calculations"}], "energy_above_that_mixture_meV_per_atom": 99}, "measured": ["Measured on ZnV2O6 (C2/m): band gap 2.09 eV (powder, diffuse reflectance).", "Measured on ZnV2O6 (C2): density 4350 kg/m³.", "Measured on ZnV2O6 (C2): density 4.38 g/cm³ (single crystal, X-ray density).", "Measured on ZnV2O6 (C2/m): smallest direct gap 2.6 eV (powder, diffuse reflectance).", "Measured on V2ZnO6 (C2): volume 11.07 Å³/atom (diffraction)."], "structure": {"cell": {"a": 4.834, "c": 4.436}, "sites": [["Zn", "1a", 0, 0, 0], ["V", "2d", "1/3", "2/3", 0.5], ["O", "6k", 0.3564, 0, 0.2703]], "relaxed_in": "r²SCAN", "before_relaxation": {"source": "a calculated one from the Open Quantum Materials Database", "space_group": "P-31m", "cell": {"a": 4.849, "c": 4.42}, "sites": [["Zn", "1a", 0, 0, 0], ["V", "2d", "1/3", "2/3", 0.5], ["O", "6k", 0.3556, 0, 0.2664]]}}, "notes_on_the_results": {"notes": ["Through its 6 O, Zn shares corners with 12 V. Through its 6 O, V shares edges with 3 V, and corners with 6 Zn.", "Another structure of this formula, one from the Materials Project in space group C2/m, lies 93 meV per atom below the crystal. That structure has a formation energy of −2.330 eV per atom and 11.1 Å³ per atom, and is listed with 9 atoms in its primitive cell. On its own mesh of k-points, that structure's gap is 2.7 eV in r²SCAN.", "The V₂O₅ in the mixture lies 12 meV per atom below a measured form, which is in space group Pmmn (COD 2020756).", "No moments survive from a start with parallel spins.", "The band gap is indirect, from a point near k = (0.29, 0, 0) to M. The least direct gap lies at M. Here k is in the reciprocal axes of the conventional cell."]}, "run_times": {"relaxation_and_ground_state": ["The learned potential PET-OMat, first guess at the structure, which DFT may not use (9 atoms): 12 s on 4 vCPUs (AMD EPYC).", "r²SCAN single point, 2 runs (9 atoms): 8 s (5×5×5 k-mesh, spin-polarised) and 8 s (576 k-points) on 4 vCPUs (Intel Xeon).", "r²SCAN relaxation (9 atoms, 5×5×5 k-mesh, 7 steps): 7 s on 4 vCPUs (Intel Xeon).", "r²SCAN single point with band energies, 3 runs (9 atoms, 5×5×5 k-mesh): from 6 s (bands at 19 k-points) to 9 s (bands at 95 k-points) on 4 vCPUs, summing to 22 s.", "Together these used 3.8 vCPU-minutes."]}}